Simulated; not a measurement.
{"formula": "Hf2MnZn6", "space_group": "P-3m1", "property": "magnetic moments under pressure", "method": {"name": "r²SCAN, from cells of slightly less and more volume with the shape and atoms relaxed, at 0 K", "program": "dft", "known_error": "In our tests of r²SCAN on three strongly magnetic metals, the net moment's fall with pressure was within 12% of the measured one in two of them, but three times too small in YFe₂, and in 29 crystals whose d ln m/d ln V was 1 or more, another meta-GGA found no magnetic order in half, and typically differed by a factor of two in the rest."}, "notes": ["The values leave out spin–orbit coupling.", "The remaining notes are on the crystal's structure and ground state.", "A non-collinear magnetic order, of which none was calculated, may be lower.", "r²SCAN can give a metal moments that are too large, or that the real one lacks, and can choose the wrong order."], "caution": "The crystal's structure or ground state is in some doubt; see the notes after the results.", "values": {"log_moment_slope_with_log_volume": 0.72, "hydrostatic_bulk_modulus_GPa": 111}, "structure": {"cell": {"a": 5.41, "c": 5.572}, "sites": [["Hf", "2d", "1/3", "2/3", 0.1297], ["Mn", "1a", 0, 0, 0], ["Zn", "6i", 0.1782, 0.8218, 0.6692]], "relaxed_in": "r²SCAN", "starting_structure": "a calculated one from the Alexandria database"}, "ground_state": {"method": "r²SCAN", "program": "dft", "energy_above_hull_meV_per_atom": 47, "magnetic_order": "antiferromagnetic"}, "notes_on_the_results": {"notes": ["With 2% less and more volume (steps of 0.02 in ln V), and the shape and atoms relaxed, in the same magnetic order, the pressure changes by +2.32 and −2.11 GPa, which is a bulk modulus of 111 GPa. Each 1% of volume changes a by 0.29% and c by 0.43%.", "The integral of the spin density's size, which is 0.51 μB per atom, changes by −1.49% when squeezed and by +1.39% when stretched, so d ln m/d ln V is 0.72.", "The remaining notes are on the crystal's structure and ground state.", "In its magnetic order, a distortion strains the crystal by up to 0.5% and shifts atoms by up to 0.01 Å, which is averaged out in the structure that is given."]}, "run_times": {"this_property": ["r²SCAN relaxation in a fixed cell, 9 runs (18 atoms, 360 k-points, spin-polarised): from 42 s (1 step) to 3.0 min (4 steps) on 16 vCPUs (Intel Xeon), summing to 13 min."]}}